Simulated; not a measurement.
{"formula": "Co2Si3", "space_group": "P-4c2", "property": "thermal expansion", "method": {"name": "harmonic phonons by finite displacements in r²SCAN", "program": "Our DFT code for the forces and phonopy 4.13 for the interpolation, with our own scripts for the force constants and sums", "known_error": "In our tests of r²SCAN, 11 of 136 crystals with a measured structure had an imaginary mode, and in 7 crystals whose lowest mode was at 20i to 73i cm⁻¹, VASP's lay within 9 cm⁻¹ of it."}, "notes": ["The electrons are smeared by 0.15 eV, which weakens any anomaly that comes from the Fermi surface.", "The k-points can move a metal's low modes far: in our tests a denser mesh raised one by half in one metal, and made a large imaginary one real in another.", "The spectrum is that of this magnetic state, and weak moments that the real metal lacks could hide an instability.", "The remaining notes are on the crystal's structure and ground state.", "A real form can lie above another if it is made at high pressure or temperature. DFT can also misrank two forms, as r²SCAN puts rutile above anatase, and hcp Co above bcc.", "r²SCAN puts the magnetic metals Cr, Fe and Co too low in energy beside many of their compounds, so one that has been made can seem unstable, most of all where that element is among its competing phases."], "caution": "Some of these results are doubtful; see the notes after them.", "structure": {"cell": {"a": 5.349, "c": 8.336}, "sites": [["Co", "2a", 0, 0, 0.25], ["Co", "2d", 0.5, 0.5, 0], ["Co", "4i", 0, 0.5, 0.1304], ["Si", "4e", 0.3276, 0.3276, 0.25], ["Si", "8j", 0.152, 0.3007, 0.9057]], "relaxed_in": "r²SCAN", "starting_structure": "a calculated one from the Materials Project"}, "values": {"mean_linear_expansion_at_300_K_1e-6_per_K": null}, "ground_state": {"method": "r²SCAN", "program": "our DFT code", "energy_above_hull_meV_per_atom": 264, "magnetic_order": "ferromagnetic"}, "notes_on_the_results": {"notes": ["No expansion was calculated, since the quasi-harmonic approximation needs every phonon to be real.", "The imaginary modes weren't calculated again with more k-points, although too few can make one where the bands are steep.", "There are imaginary modes at 6 of the 6 wavevectors that were calculated. The lowest calculated mode is 126i cm⁻¹ at M. It has 71% of its kinetic energy on Co and 29% on Si. Co moves furthest. So in r²SCAN the crystal would distort at 0 K, but that functional can invent such a mode in a magnetic metal. In our test it gave a stable ferromagnet (hcp Co) a mode of about 250i cm⁻¹ in two codes, where PBEsol has a real one at 266 cm⁻¹.", "The remaining notes are on the crystal's structure and ground state.", "Another structure of this formula, one from OQMD in space group P-3m1, lies 204 meV per atom below the crystal.", "DFT often gives a metal weak moments that the real one lacks, so this one's may not be real."]}, "run_times": {"this_property": ["Our DFT code, r²SCAN single point, 75 runs (spin-polarised): from 33 s (20 atoms, 256 k-points) to 6.0 min (40 atoms, 128 k-points) on 16 vCPUs (AMD EPYC), summing to 4.6 h.", "phonopy, phonon spectrum and thermal properties from given force constants (20 atoms): 2 s on 4 vCPUs (AMD EPYC).", "phonopy, phonon density of states from given force constants (20 atoms): 2 s on 4 vCPUs (AMD EPYC).", "Together these used 73 vCPU-hours."]}}